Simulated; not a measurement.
{"formula": "C3H15Mo3N3S4", "space_group": "P-1", "property": "band gap", "method": {"name": "HSE06, without phonons or spin–orbit coupling, but for the values that name the coupling", "program": "dft", "known_error": ""}, "notes": ["Coordinates of k are in the reciprocal axes of the conventional cell."], "structure": {"cell": {"a": 9.07, "b": 9.113, "c": 9.468, "alpha": 117.03, "beta": 103.98, "gamma": 106.09}, "sites": [["N", "2i", 0.072, 0.4012, 0.0983], ["N", "2i", 0.2373, 0.0287, 0.4906], ["N", "2i", 0.3792, 0.7922, 0.796], ["H", "2i", -0.0016, 0.1395, 0.0567], ["H", "2i", 0.0381, 0.6465, 0.0049], ["H", "2i", 0.0597, 0.714, 0.7911], ["H", "2i", 0.0891, 0.5272, 0.192], ["H", "2i", 0.0987, 0.1349, 0.3876], ["H", "2i", 0.0906, 0.9289, 0.2254], ["H", "2i", 0.156, 0.3246, 0.2692], ["H", "2i", 0.1494, 0.5759, 0.5785], ["H", "2i", 0.1367, 0.9336, 0.4809], ["H", "2i", 0.2259, 0.7752, 0.5743], ["H", "2i", 0.279, 0.1409, 0.3445], ["H", "2i", 0.3137, 0.9672, 0.4611], ["H", "2i", 0.3262, 0.6265, 0.5303], ["H", "2i", 0.3324, 0.8745, 0.8662], ["H", "2i", 0.4909, 0.8826, 0.8167], ["Mo", "2i", 0.3042, 0.4513, 0.037], ["Mo", "2i", 0.3816, 0.2848, 0.7743], ["Mo", "2i", 0.4403, 0.6302, 0.9101], ["C", "2i", 0.0391, 0.2808, 0.1625], ["C", "2i", 0.1723, 0.0591, 0.3526], ["C", "2i", 0.2629, 0.6869, 0.6081], ["S", "2i", 0.149, 0.3743, 0.7424], ["S", "2i", 0.2652, 0.1324, 0.9066], ["S", "2i", 0.3719, 0.7798, 0.1613], ["S", "2i", 0.4832, 0.533, 0.324]], "relaxed_in": "r²SCAN+rVV10", "starting_structure": "a measured one from the Crystallography Open Database"}, "values": {"band_gap_eV": 1.14, "gap_type": "direct", "valence_top_at": "zone-boundary point k = (0, 0.5, −0.5)", "conduction_bottom_at": "zone-boundary point k = (0, 0.5, −0.5)", "least_direct_gap_eV": 1.14, "band_gap_with_spin_orbit_eV": 1.13}, "ground_state": {"method": "r²SCAN+rVV10", "program": "dft", "energy_above_hull_meV_per_atom": 95, "band_gap_eV": 0.64, "magnetic_order": "none"}, "notes_on_the_results": {"notes": ["The valence bands are as high at the zone-boundary point k = (0.5, −0.5, 0), to within 0.01 eV.", "The gap with spin–orbit coupling is HSE06's, less the 0.01 eV that the coupling takes from the gap in r²SCAN on this structure."]}, "run_times": {"this_property": ["HSE06 single point with band energies (56 atoms, 18 k-points, bands at 7 k-points): 51 s on 32 vCPUs (Intel Xeon).", "HSE06 single point (56 atoms, 18 k-points): 41 s on 32 vCPUs (Intel Xeon).", "r²SCAN single point, 2 runs (56 atoms): 8 s (3×3×3 k-mesh) and 37 s (4×4×4 k-mesh) on 16 vCPUs.", "r²SCAN single point with band energies, 2 runs (56 atoms, 4×4×4 k-mesh): 68 s (bands at 29 k-points) and 78 s (bands at 142 k-points) on 16 vCPUs (Intel Xeon).", "r²SCAN+SOC single point with band energies (56 atoms, 3×3×3 k-mesh, with a search for the band edges over many further k-points): 35 s on 16 vCPUs (Intel Xeon).", "Together these used 1.8 vCPU-hours.", "Of these, the runs added for a study of the band edges with spin–orbit coupling (methods run: r²SCAN, r²SCAN+SOC) used 60 vCPU-minutes.", "A calculation may also rest on runs that weren't added for it."]}}